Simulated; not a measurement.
{"formula": "Na4MnCl6F", "space_group": "I-4m2", "property": "refractive index and optical absorption", "method": {"name": "r²SCAN+U+rVV10 by independent particles, moved to HSE06's gap, without excitons, local fields, phonons or spin–orbit coupling", "program": "dft", "known_error": "We have no test on magnets, and in our tests on 54 other crystals with direct gaps over 1.2 eV, it missed the refractive index measured below the gap by 3% on average."}, "notes": ["HSE06 can hold up moments and open a false gap in a compound that is really a metal, as many with one d electron or a mixed valence are.", "The onsets share the error of HSE06's gap. In our tests on 44 magnetic insulators of 3d metals, HSE06 missed the measured gap, mostly an edge of absorption, by 0.7 eV on average, and was usually too wide.", "The remaining notes are on the crystal's structure and ground state.", "In our tests on five chlorides and bromides, the gap in r²SCAN with a U was up to 1.5 eV too narrow. We have tested no fluoride, whose gap may be several eV too narrow.", "r²SCAN+U+rVV10 can choose the wrong magnetic order, or give one to a crystal that really has none.", "With a U, an order of the d orbitals can distort a crystal far more than it really does."], "caution": "Some of these results are doubtful; see the notes after them.", "structure": {"cell": {"a": 8.695, "c": 7.705}, "sites": [["Na", "8i", 0.2964, 0, 0.5935], ["Mn", "2a", 0, 0, 0], ["Cl", "4e", 0, 0, 0.297], ["Cl", "8g", 0.2007, 0.2007, 0], ["F", "2c", 0, 0.5, 0.25]], "relaxed_in": "r²SCAN+U+rVV10 (U = 1.7 eV on Mn)", "starting_structure": "a calculated one, made by putting other elements into a structure from the Materials Project or the Crystallography Open Database and relaxing it with the learned potential PET-OMat"}, "values": {"refractive_index_at_long_wavelengths": 1.7, "electronic_permittivity": 2.9, "refractive_index_at_589_nm": 1.84, "refractive_index_at_589_nm_by_polarisation": {"across c": 1.72, "along c": 2.06}, "birefringence_at_long_wavelengths": 0.14, "birefringence_at_589_nm": 0.341, "abbe_number": null, "onset_of_direct_absorption_at_1_per_μm_eV": 1.69, "onset_above_band_gap_eV": 0.09, "onset_of_direct_absorption_at_10_per_μm_eV": 2.75, "direct_absorption_at_589_nm_per_μm": 0, "efficiency_of_an_ideal_solar_cell_0.5_μm_thick_by_direct_absorption_percent": 17.7}, "ground_state": {"method": "r²SCAN+U+rVV10", "program": "dft", "energy_above_hull_meV_per_atom": 128, "magnetic_order": "antiferromagnetic"}, "notes_on_the_results": {"notes": ["Every transition is moved up by 1.04 eV, which makes the least direct gap 1.63 eV, as in HSE06. The band gap in HSE06 is 1.60 eV, and without phonons nothing is absorbed between the two.", "The transition across r²SCAN+U+rVV10's least direct gap is forbidden or nearly so: its Kane energy 2|p|²/m is under 0.01 eV. The first transition at that point whose mean Kane energy is 1 eV or more lies 2.54 eV higher.", "Some polarisation reaches 1 per μm at 1.67 eV, but from 1.86 to 2.16 eV none does, and only at 2.38 eV do they all. By axis, it is first reached at 1.68 eV across c and 1.71 eV along c. In between, the strongest absorption falls back to 0.00 per μm, at 1.99 eV.", "Up to 9 eV, the mean ε₂, smoothed by 0.1 eV, has 6 peaks, of which the lowest in energy and the most prominent are 0.28 at 1.8 eV, 1.4 at 2.8 eV, 2.6 at 4.2 eV and 1.2 at 5.9 eV.", "The mean index rises by 0.1409 from 656 to 486 nm, for an Abbe number of 6.0, which doesn't count, since the crystal absorbs at or near those wavelengths.", "Sunlight (AM1.5G) offers 25.5 mA/cm² above the band gap of 1.60 eV, of which a film 500 nm thick on a mirror, with no reflection at its front, absorbs 15.0. With only the radiative loss of a perfect absorber with that gap, a film's efficiency would be 17.7%. That is as uncertain as the absorption near the edge.", "The shift exceeds the gap that it corrects, so the strength of the absorption near the edge is uncertain. Where that absorption is strong, the index is uncertain too, even at long wavelengths. In a magnet one shift for all transitions is crude, and those within an ion's own shell, which colour many such crystals, are missing.", "The order of its spins splits polarisations that the given structure makes alike, so the spread of the onsets is unsure, and the birefringence may owe something to that order.", "A weaker band lies below the main absorption, and the onset at 1 per μm may be either's.", "The remaining notes are on the crystal's structure and ground state.", "The crystal's relaxation began in space group F-43m with 12 atoms in the primitive cell, and didn't keep that symmetry."]}, "run_times": {"this_property": ["HSE06 single point with band energies (24 atoms, 16 k-points, bands at 3 k-points, spin-polarised): 68 s on 16 vCPUs (AMD EPYC).", "r²SCAN+U+rVV10 single point with independent-particle optics (24 atoms, 180 k-points, 217 bands, k·p interpolation between the k-points, spin-polarised): 3.2 min on 16 vCPUs (AMD EPYC).", "r²SCAN+U+rVV10 single point with independent-particle optics (24 atoms, 180 k-points, 1 k-point for the optics, 46 empty bands, spin-polarised): 2.8 min on 16 vCPUs (Intel Xeon).", "Together these used 1.9 vCPU-hours."]}}